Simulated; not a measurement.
{"formula": "TiCoSb", "space_group": "F-43m", "property": "point defect", "of": {"defect": "C on Sb's site"}, "method": {"name": "HSE06 supercell at one k-point, with the atoms held where r²SCAN left them after a search in PBEsol, and corrected for its size", "program": "VASP 6.6.1, with our DFT code for the band gap and the permittivities, and pydefect 0.10.1 for the correction", "known_error": "Only two deep acceptors' levels were checked, which were 0.06 and 0.13 eV deeper than measured."}, "notes": ["Only the nearest neighbours are listed, so longer bonds may be left out.", "HSE06 may make the gap of a non-magnetic compound of Co far too wide, as it does pyrite's by over 1 eV, so levels may lie nearer one edge or both than is given.", "The remaining notes are on the crystal's structure and ground state.", "The gap in r²SCAN is typically 20 to 30% too narrow, by our tests."], "caution": "Some of these results are doubtful; see the notes after them.", "values": {"host_band_gap_eV": 1.41}, "structure": {"cell": {"a": 5.853}, "sites": [["Ti", "4a", 0, 0, 0], ["Co", "4c", 0.25, 0.25, 0.25], ["Sb", "4b", 0.5, 0.5, 0.5]], "relaxed_in": "r²SCAN", "starting_structure": "a calculated one from the Materials Project"}, "ground_state": {"method": "r²SCAN", "program": "our DFT code", "energy_above_hull_meV_per_atom": 0, "magnetic_order": "none"}, "notes_on_the_results": {"notes": ["Charges from +3 to −1 were calculated, in a supercell of 48 atoms whose images lie 10.1 Å apart. There, at one mean-value k-point, away from Γ, VASP relaxed 16 defect structures with PBEsol, and then, with r²SCAN, the best at each charge that the defect held. A relaxation stops, often at its first step in the second functional, once it is predicted to gain under 4 meV more in the first or 8 meV in the second, and that gain is counted. One that runs out of steps may have up to 50 meV left. The size correction (after Kumagai and Oba) uses a static permittivity of 29.", "VASP then ran HSE06 on five of the defect's structures and on the perfect cell, with the atoms held. Those are the states that were stable in r²SCAN or might become so, and the hybrid hasn't tested any other charge. The valence-band top is the perfect cell's highest level, moved by r²SCAN's step from its k-point to the true top, and the gap of 1.4 eV is HSE06's by our DFT code. These values leave out spin–orbit coupling, which narrows the ground state's gap by 0.02 eV.", "At a charge of +1 it was run only without spin, between two states that have spin. So a lower state there may have been missed, and the level that skips it isn't settled.", "As the Fermi level rises through the gap, the defect's charge seems to go from +2 to 0, then −1. (+2/0) isn't settled, and came out 0.46 eV above the valence-band top and 0.94 eV below the conduction-band bottom. It takes more than one electron at once (negative U), and there the charge +1 lies 0.47 eV higher. (0/−1) isn't settled, and came out 0.98 eV above the valence-band top and 0.42 eV below the conduction-band bottom.", "Counting from the valence-band top, the study from r²SCAN's energies, in the same gap, has (+3/+1) at 0.37 eV; (+1/0) at 0.47 eV; (0/−1) at 0.48 eV.", "At a charge of −1, it has 4 Co at 2.34 to 2.37 Å and 6 Ti at 2.71 to 2.74 Å, where Sb had 4 Co at 2.53 Å and 6 Ti at 2.93 Å. At a charge of 0, with one unpaired electron, it has 3 Co at 2.12 Å and 3 Ti at 2.47 Å, where Sb had 4 Co at 2.53 Å and 6 Ti at 2.93 Å (of which 3 Ti are now 3.24 Å away and 1 Co is now 3.24 Å away), and lies 0.6 Å off the site. At a charge of +2, with one unpaired electron, it has 3 Co at 1.92 Å and 3 Ti at 2.38 to 2.86 Å, where Sb had 4 Co at 2.53 Å and 6 Ti at 2.93 Å (of which 3 Ti are now 3.19 to 3.44 Å away and 1 Co is now 3.21 Å away), and lies 0.7 Å off the site, and 2 Co atoms have moved 0.7 to 0.8 Å towards the defect's site.", "At a charge of +2, HSE06 leaves a force of 0.8 eV/Å, net of any in the perfect cell, on an atom, so that state might gain up to some tenths of an eV by relaxing.", "At a charge of +2 and 0 the host's own atoms have taken moments in the hybrid, which the runs without spin lack. That can make it far too stable, so these levels and energies can't be trusted."]}, "run_times": {"this_property": ["Our DFT code, r²SCAN single point (3 atoms, 6×6×6 k-mesh): 4 s on 4 vCPUs (Intel Xeon 6975P-C).", "Our DFT code, HSE06 single point with band energies (3 atoms, 7×7×7 k-mesh, bands at 5 k-points): 44 s on 16 vCPUs (AMD EPYC).", "Our DFT code, r²SCAN single point with band energies (3 atoms, 7×7×7 k-mesh, bands at 4 k-points): 5 s on 4 vCPUs (AMD EPYC).", "Our DFT code, r²SCAN DFPT Γ-point phonons, permittivity and Born charges with their ground state (3 atoms, 7×7×7 k-mesh, further k-points of its own for the field's response): 8 s on 4 vCPUs (AMD EPYC).", "pydefect, finite-size charge corrections, 21 runs: 2 to 3 s each on 4 vCPUs, summing to 55 s.", "Its runs, timed or not, include those on the perfect crystal, and the semilocal search for the defect's structures."]}}